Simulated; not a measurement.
{"formula": "Sr3B2S6", "space_group": "C2/c", "property": "point defect", "of": {"defect": "Cl on S's site", "site": ["S", "8f", 0.2218, 0.3069, 0.7801]}, "method": {"name": "r²SCAN supercell at one k-point, searched from several starting structures in PBEsol, corrected for its size, and set against HSE06's band edges", "program": "VASP 6.6.1, with our DFT code for the band edges and the permittivity, and pydefect 0.10.1 for the correction"}, "notes": ["The remaining notes are on the crystal's structure and ground state.", "The gap in r²SCAN is typically 20 to 30% too narrow, by our tests."], "caution": "Some of these results are doubtful; see the notes after them.", "structure": {"cell": {"a": 10.241, "b": 6.646, "c": 15.512, "beta": 102.3}, "sites": [["Sr", "4e", 0, 0.0192, 0.25], ["Sr", "8f", 0.1628, 0.4862, 0.5868], ["B", "8f", 0.1386, 0.3967, 0.8649], ["S", "8f", 0.0744, 0.2027, 0.9294], ["S", "8f", 0.111, 0.3416, 0.3923], ["S", "8f", 0.2218, 0.3069, 0.7801]], "relaxed_in": "r²SCAN", "starting_structure": "a measured one from the Crystallography Open Database"}, "values": {"host_band_gap_eV": 3.3, "stable_charges": [1, 0, -1], "transition_levels": [{"charges": "+1/0", "above_valence_band_eV": 2.2, "below_conduction_band_eV": 1.1, "kind": "electron localised at the defect"}, {"charges": "0/-1", "above_valence_band_eV": null, "below_conduction_band_eV": null}], "formation_energy_with_fermi_level_at_valence_band_top_eV": {"+1": -0.14, "0": 2.06, "-1": 4.88}, "formation_energy_with_fermi_level_in_mid_gap_eV": 1.51, "growth_for_these_energies": {"favours_the_defect": "most", "chemical_potentials_from_elements_at_0_K_eV": {"Cl": -2.24, "S": -0.84}, "in_equilibrium_with": ["solid SrS from the Materials Project", "solid B₆S from our own calculations", "solid SrCl₂ from the Materials Project"]}, "unpaired_electrons": {"+1": 0, "0": 1, "-1": 0}, "capture_of_a_carrier": {"charge_before": 0, "captures": "hole", "zero_phonon_line_eV": 2.2, "relaxation_energy_eV": 1.07, "mean_phonon_energy_meV": 50, "huang_rhys_factor": 21.2, "classical_barrier_to_nonradiative_capture_eV": 0.3, "emission_peak_if_radiative_eV": 1.13, "emission_width_at_300_K_eV": 0.63}}, "ground_state": {"method": "r²SCAN", "program": "our DFT code", "energy_above_hull_meV_per_atom": 0, "magnetic_order": "none"}, "notes_on_the_results": {"notes": ["Charges from +1 to −1 were calculated, in a supercell of 66 atoms whose images lie 10.2 Å apart. There, at one mean-value k-point, away from Γ, VASP relaxed 13 defect structures with PBEsol, and then, with r²SCAN, the best at each charge that the defect held. A relaxation stops, often at its first step in the second functional, once it is predicted to gain under 4 meV more in the first or 8 meV in the second, and that gain is counted. One that runs out of steps may have up to 50 meV left. The size correction (after Kumagai and Oba) uses a static permittivity of 8.8 to 9.2 by axis. Of three sites it is on the one that is lowest at a charge of +1, by 0.06 and 0.14 eV in PBEsol. Its other charges were started only there, and on another site its levels may differ.", "Aligned by the mean electrostatic potential, HSE06's valence-band top lies 0.43 eV below r²SCAN's, and its conduction-band bottom 0.20 eV above r²SCAN's, whose gap is 2.67 eV with the supercell's settings. Unless it is said below, a deep level stays put while those edges move, so its depth changes by that edge's shift.", "At the level (+1/0) the electron is localised on a single B (one with 1 Cl and 2 S neighbours). Its energy is taken from the orbital that it fills, in the distorted cell with that orbital empty, since r²SCAN would spread it out, and moves with the conduction-band bottom from r²SCAN to HSE06. The level (0/−1) isn't settled, since if the localised electron comes out too deep, it comes out too near the conduction band. The crossing (+1/−1) doesn't depend on that, and lies 2.51 eV above the valence-band top.", "At a charge of +1, it has 1 B at 1.87 Å, where S had 1 B at 1.81 Å. At a charge of −1, it has 1 B at 2.13 Å and 3 Sr at 3.00 to 3.03 Å, where S had 1 B at 1.81 Å and 3 Sr at 3.03 to 3.20 Å, and lies 0.4 Å off the site, and 2 B atoms have moved 1.1 Å off their sites. At a charge of 0 the defect has the localised electron. 49% of its orbital is on one B, with 26% in all on two S and 9% on one Cl nearby. The B's 2 bonds to S, of 1.78 Å, lengthen by 0.06 Å, and its bond to Cl, of 1.87 Å, lengthens by 0.11 Å. The B moves 0.35 Å out of the plane of those three.", "At a charge of 0 the defect can capture a hole from the valence-band top, which frees 2.20 eV. The atoms then move, by 4.0 amu^½ Å in mass-weighted distance, and give 1.07 eV to phonons, so the emission peaks at 1.13 eV. Of that relaxation, 0.19 eV is the correction for the cell's size, mostly for the ions' polarisation beyond it. The motion and its forces are only those within the cell. By the forces that set off that motion, the phonons' mean energy is 50 meV, and so the Huang–Rhys factor is 21. That makes the band 0.55 eV wide at half its height in the cold, and 0.63 eV at 300 K. The two states' parabolas cross 0.30 eV up, which is the classical barrier to capture without light. Any error in HSE06's gap passes into these energies. Stiff modes rule the phonons' mean energy, so the Huang–Rhys factor is a lower bound. The hole is taken from its band's edge, though by this method it first traps itself in this crystal, by 0.27 eV, which would lower the zero-phonon line by as much. In our tests in GaN, this method's emission peaks were 0.15 to 0.9 eV too low.", "By this method an electron also traps itself in the perfect crystal, by perhaps 0.20 eV, so no more than the rest of its depth binds it to the defect.", "These numbers aren't settled, and are only for information. Counted from the valence-band top, the runs put the level (0/−1) at 2.82 eV.", "Cl₂ is taken as no richer than at 1000 K and 1 bar, and all else is at 0 K. With the Fermi level less than 0.14 eV above the valence-band top its energy is below zero, so it would form until it had pushed the Fermi level back.", "Only the nearest neighbours are listed, so longer bonds may be left out. HSE06 often makes so wide a gap too narrow, by a few tenths of an eV or, in the widest, by over 2 eV, so levels may lie further from one edge or both than is given, and one just inside the true gap may be missed. The edges' error also passes into the formation energies of charged states, and of those with a shallow or localised carrier."], "on_the_method": {"known_error": "Twenty donors' levels were 0.15 eV from measured ones on average, but the seven deeper than 0.1 eV were 0.4 off and the worst 1.4; formation energies were 0.5 eV off for Schottky and Frenkel pairs, nearly all in halides, and a like calculation of neutral oxygen vacancies was 0.8 eV off."}}, "run_times": {"this_property": ["Our DFT code, r²SCAN single point (22 atoms, 24 k-points): 12 s on 4 vCPUs (AMD EPYC).", "Our DFT code, HSE06 single point with band energies (22 atoms, 30 k-points, bands at 4 k-points): 2.3 min on 32 vCPUs (AMD EPYC).", "Our DFT code, r²SCAN single point with band energies (22 atoms, 36 k-points, bands at 4 k-points): 18 s on 4 vCPUs (AMD EPYC).", "Our DFT code, r²SCAN DFPT Γ-point phonons, permittivity and Born charges with their ground state (22 atoms, 32 k-points, further k-points of its own for the field's response): 81 s on 16 vCPUs (AMD EPYC).", "pydefect, finite-size charge corrections, 16 runs: 2 to 3 s each on 4 vCPUs (AMD EPYC), summing to 40 s.", "Its runs, timed or not, include those on the perfect crystal, and any on an element, but not those behind its hull of competing phases."]}}